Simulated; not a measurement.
{"material": "amorphous C₅₃Si₄₇ at 2.563 g/cm³", "family": "covalent amorphous films", "design": {"base": "Si", "second": "C", "second_percent": 53, "third": null, "third_percent": 0, "fourth": null, "fourth_percent": 0, "packing": 98}, "nominal_atomic_percent": {"C": 53.0, "Si": 47.0}, "method": "One cell of this glass, which learned potentials quenched from the melt and DFT then relaxed. One cell's values scatter about the glass's. Springs hindered gas molecules from forming while it was hot, and where there is Si they also hinder any O from bonding to C or H. The density is an input. So fast a quench leaves far more dangling bonds than a real film has, and the composition may really crystallise or unmix. VASP then calculated the cells in r²SCAN+rVV10 at one k-point, without spin. A cell counts as relaxed if no force is over 0.15 eV/Å. A learned potential proposes how the ions follow a strain or a field, and directions in which it slides are pinned. That can leave one cell's modulus a fifth too high. The moduli are Voigt's averages, an upper bound. Neighbours are counted within 0.4 Å of the sum of their covalent radii but not across four-membered rings, and their means are over the atoms other than hydrogen. The mean bond length averages each kind of bond's median, and leaves out bonds to hydrogen. The formation energy is from the elements' crystals and molecules, whose runs had their own cutoff and k-meshes, with no correction. The electrons' responses are plain r²SCAN's. The spectrum is of independent electrons on a finer mesh, with the empty bands raised by HSE06's shift. The index is at 633 nm, from ε∞ in a finite field, with that spectrum's dispersion. A defect's absorption can pull a cell's index below √ε∞.", "check_against_measurements": {"summary": "Against measurements on deposited films, at their measured densities, this method's mean error, and its root-mean-square error in a change, were: Young's modulus 15% high and 31% (9 cases, and 4 with no value); index 31% high and 76% (10 cases, and 7 with no value); dielectric constant κ 4% low and 23% (13 cases, and 1 with no value). Over amorphous materials of all sorts, they were 1% high and 2% for 50 bond lengths, and 1% high and 13% for 53 coordination numbers. The index did no better than predicting no change. No formation energy or thermal conductivity was compared.", "properties": {"Young's modulus": {"bar": "missed, with an error in a change of 31%, against a bar of 22% and 143% for predicting no change", "least_change_taken_as_resolved": "37%"}, "dielectric constant κ": {"bar": "missed, with an error in a change of 23%, against a bar of 15% and 40% for predicting no change", "least_change_taken_as_resolved": "27%"}, "mean bond length": {"bar": "missed, with an error in a change of 2.7% among films, against a bar of 2% and 22% for predicting no change", "least_change_taken_as_resolved": "4%"}, "mean coordination number": {"bar": "missed, with an error in a change of 13% (15% among films), against a bar of 10% and 69% for predicting no change", "least_change_taken_as_resolved": "17%"}}, "failed": {"refractive index": "an error in a change of 76%, against a bar of 3.5% and 18% for predicting no change"}}, "atoms_in_the_cell": {"C": 53, "Si": 47}, "density_g_per_cm3": 2.563, "youngs_modulus_gpa": 243.008, "mean_coordination": 3.74, "mean_bond_length_angstrom": 1.898, "formation_energy_ev_per_atom": 0.27, "pressure_gpa": -10.635, "bulk_modulus_gpa": 115.478, "shear_modulus_gpa": 105.722, "hse06_gap_between_levels_at_gamma_ev": 0.952, "failures": ["It gave no response to a field. The electrons didn't reach self-consistency."], "structure_from_the_learned_potential": {"cubic_cell_side_angstrom": 10.823, "positions_angstrom": {"C": [[9.553, 6.206, 0.314], [10.734, 3.116, 2.884], [2.373, 8.982, 7.697], [7.249, 7.248, 7.638], [2.613, 2.803, 1.088], [10.704, 1.091, 4.828], [1.567, 7.344, 5.248], [6.368, 9.029, 5.479], [4.287, 0.307, 2.105], [4.226, 6.639, 6.444], [4.409, 3.302, 9.399], [10.178, 8.06, 8.544], [7.164, 9.937, 2.567], [6.548, 2.802, 0.392], [3.148, 0.806, 9.811], [2.576, 2.152, 3.971], [3.304, 5.103, 3.815], [6.68, 4.169, 7.067], [9.766, 5.158, 8.025], [9.508, 6.348, 5.387], [4.29, 5.436, 0.718], [7.29, 8.177, 2.581], [10.285, 5.056, 0.17], [1.2, 0.353, 1.581], [5.117, 0.488, 4.634], [6.758, 7.222, 1.598], [7.031, 5.286, 9.985], [8.512, 2.458, 8.706], [5.297, 9.43, 6.692], [0.185, 0.185, 9.048], [9.682, 1.872, 0.27], [10.229, 9.137, 3.454], [9.581, 9.363, 0.543], [6.262, 1.268, 10.782], [4.645, 7.393, 9.225], [3.305, 3.846, 6.723], [1.334, 6.488, 6.53], [2.429, 7.712, 0.725], [2.256, 10.005, 4.287], [2.451, 0.966, 6.818], [2.011, 6.036, 9.051], [5.169, 3.33, 2.925], [1.872, 8.368, 1.607], [0.752, 3.678, 5.748], [8.192, 10.49, 7.599], [6.539, 5.927, 4.664], [4.468, 7.935, 3.459], [1.071, 3.112, 8.965], [7.596, 3.158, 6.207], [5.571, 1.484, 7.641], [8.125, 4.421, 2.271], [8.474, 3.526, 5.228], [10.604, 9.389, 6.138]], "Si": [[9.797, 7.93, 10.373], [8.076, 4.293, 8.512], [7.813, 5.825, 0.947], [4.926, 1.428, 9.431], [4.341, 1.726, 3.474], [10.535, 7.854, 4.859], [1.811, 2.809, 7.177], [6.316, 6.826, 9.208], [5.534, 4.252, 10.534], [6.918, 10.486, 4.403], [5.204, 4.987, 3.707], [3.292, 6.842, 4.587], [1.205, 7.523, 8.129], [0.447, 4.88, 9.324], [10.358, 1.976, 9.264], [2.043, 10.799, 8.419], [10.248, 2.827, 4.655], [9.091, 6.825, 7.482], [6.839, 2.946, 2.199], [8.243, 5.188, 4.341], [6.124, 5.986, 6.473], [4.649, 0.397, 6.449], [4.959, 3.299, 7.572], [9.701, 10.439, 4.842], [2.87, 5.621, 7.264], [6.134, 0.4, 1.647], [5.058, 6.705, 1.969], [10.752, 5.241, 6.337], [3.621, 4.175, 1.961], [7.542, 1.443, 7.439], [1.667, 9.101, 5.885], [2.673, 2.73, 10.018], [6.248, 7.748, 4.149], [7.958, 1.966, 10.391], [1.727, 0.843, 5.02], [8.858, 9.132, 2.218], [3.336, 6.599, 10.322], [7.081, 9.118, 7.161], [4.038, 9.899, 3.594], [1.386, 2.172, 2.414], [1.121, 9.665, 2.75], [10.561, 0.135, 0.271], [4.162, 8.194, 7.562], [9.74, 3.566, 1.46], [2.507, 3.796, 4.912], [2.931, 0.748, 0.883], [9.938, 9.862, 7.878]]}}, "structure_relaxed_by_dft": {"cubic_cell_side_angstrom": 10.823, "positions_angstrom": {"C": [[9.626, 6.195, 0.311], [10.731, 3.04, 2.925], [2.365, 8.991, 7.696], [7.26, 7.261, 7.64], [2.609, 2.793, 1.095], [10.705, 1.098, 4.714], [1.555, 7.355, 5.251], [6.396, 9.044, 5.459], [4.273, 0.274, 2.094], [4.216, 6.636, 6.462], [4.395, 3.31, 9.407], [10.182, 8.08, 8.526], [7.313, 10.426, 2.544], [6.557, 2.761, 0.414], [3.138, 0.805, 9.803], [2.603, 2.147, 3.959], [3.288, 5.085, 3.834], [6.667, 4.18, 7.086], [9.775, 5.159, 8.03], [9.51, 6.39, 5.434], [4.297, 5.426, 0.718], [7.408, 7.87, 2.622], [10.335, 5.013, 0.187], [1.192, 0.342, 1.577], [5.138, 0.474, 4.636], [6.823, 7.067, 1.665], [7.055, 5.26, 9.966], [8.516, 2.463, 8.721], [5.287, 9.431, 6.69], [0.174, 0.185, 9.074], [9.67, 1.848, 0.293], [10.185, 9.153, 3.438], [9.548, 9.343, 0.544], [6.249, 1.235, 10.766], [4.664, 7.403, 9.246], [3.294, 3.84, 6.724], [1.326, 6.498, 6.539], [2.434, 7.716, 0.717], [2.258, 9.993, 4.273], [2.398, 0.973, 6.813], [2.011, 6.039, 9.056], [5.212, 3.295, 2.986], [1.848, 8.358, 1.597], [0.744, 3.676, 5.761], [8.168, 10.505, 7.645], [6.526, 5.934, 4.712], [4.476, 7.905, 3.45], [1.068, 3.106, 8.963], [7.58, 3.149, 6.211], [5.569, 1.502, 7.634], [8.182, 4.461, 2.262], [8.477, 3.537, 5.232], [10.598, 9.485, 6.119]], "Si": [[9.807, 7.926, 10.351], [8.078, 4.287, 8.49], [7.881, 5.797, 0.85], [4.91, 1.444, 9.41], [4.365, 1.691, 3.481], [10.529, 7.894, 4.863], [1.8, 2.801, 7.185], [6.338, 6.827, 9.2], [5.521, 4.266, 10.511], [6.932, 10.535, 4.389], [5.196, 4.987, 3.765], [3.282, 6.839, 4.607], [1.205, 7.532, 8.129], [0.459, 4.875, 9.322], [10.354, 1.979, 9.278], [2.021, 10.795, 8.417], [10.235, 2.86, 4.718], [9.1, 6.838, 7.488], [6.798, 3.278, 2.111], [8.248, 5.246, 4.421], [6.117, 5.997, 6.515], [4.676, 0.386, 6.453], [4.954, 3.309, 7.577], [9.63, 10.442, 4.777], [2.854, 5.62, 7.262], [6.026, 0.206, 1.481], [5.069, 6.584, 2.044], [10.759, 5.243, 6.364], [3.608, 4.168, 1.964], [7.533, 1.45, 7.442], [1.668, 9.115, 5.88], [2.655, 2.725, 10.017], [6.247, 7.763, 4.163], [7.962, 1.925, 10.388], [1.775, 0.836, 4.996], [8.741, 9.169, 2.212], [3.339, 6.599, 10.324], [7.076, 9.133, 7.151], [4.041, 9.861, 3.594], [1.422, 2.132, 2.42], [1.095, 9.652, 2.746], [10.548, 0.108, 0.261], [4.157, 8.202, 7.564], [9.743, 3.493, 1.43], [2.509, 3.783, 4.926], [2.916, 0.726, 0.868], [9.921, 9.895, 7.89]]}}, "run_times": ["melt and quenches on learned NEPs in LAMMPS, and an anneal on PET-MAD-S 1.6, 6 runs (100 atoms): 4,568 to 5,388 s each on 4 vCPUs (AMD EPYC).", "r²SCAN+rVV10 relaxation in VASP, 6 runs (100 atoms): 405 to 756 s each on 16 vCPUs (AMD EPYC).", "a step, with no result, 4 runs: 46 to 3,781 s each on 16 vCPUs (AMD EPYC, Intel Xeon).", "r²SCAN+rVV10 elastic constants in VASP, 6 runs (100 atoms): 472 to 1,741 s each on 16 vCPUs (AMD EPYC, Intel Xeon).", "HSE06 levels in VASP, 4 runs (100 atoms): 75 to 651 s each on 16 vCPUs (AMD EPYC, Intel Xeon).", "r²SCAN optical spectrum in VASP, 4 runs (100 atoms): 345 to 485 s each on 16 vCPUs (AMD EPYC, Intel Xeon)."]}